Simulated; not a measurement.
{"formula": "BaCaNi", "space_group": "C2/m", "property": "Bader charges", "method": {"name": "r²SCAN+rVV10, with Bader's analysis of the density", "program": "our DFT code", "known_error": "In our tests on over 100 crystals, our DFT code's and VASP's mean charges of an element differed by 0.01 e in the median, and by about 0.3 e at most, in perchlorates, where our DFT code's match a calculation with all the electrons."}, "notes": ["A Bader charge is not an oxidation state: in a salt it's usually smaller, and in an alloy it also counts how the atoms share the space.", "Our own script averages the atoms' charges, and gives any maximum of the density on a bond between two like atoms of a non-metal or metalloid to those atoms.", "Electrons between the atoms, as in an electride, count as an atom's unless the density has a maximum there."], "caution": "The crystal's structure or ground state is in some doubt; see the notes after the results.", "structure": {"cell": {"a": 15.255, "b": 4.107, "c": 6.751, "beta": 100.75}, "sites": [["Ba", "4i", 0.1509, 0, 0.2975], ["Ca", "4i", 0.4025, 0, 0.2048], ["Ni", "4i", 0.2388, 0, 0.9177]], "relaxed_in": "r²SCAN+rVV10", "starting_structure": "a calculated one from the Alexandria database"}, "values": {"mean_charges_e": {"Ba": 0.78, "Ca": 0.56, "Ni": -1.34}, "mean_basin_volumes_Å3": {"Ba": 38.2, "Ca": 35.3, "Ni": 30.3}}, "ground_state": {"method": "r²SCAN+rVV10", "program": "our DFT code", "energy_above_hull_meV_per_atom": 88, "magnetic_order": "ferromagnetic", "kind_of_order_is_decided_in_this_method": false}, "notes_on_the_results": {"notes": ["The remaining notes are on the crystal's structure and ground state.", "Another structure of this formula, one from Alexandria in space group P2_1/m, lies 20 meV per atom below the crystal.", "The magnetic order is undecided, since the lowest states are too close to rank with confidence. DFT often gives a metal weak moments that the real one lacks, so this one's may not be real."]}, "run_times": {"this_property": ["Our DFT code, r²SCAN+rVV10 single point with Bader charges (6 atoms, 576 k-points, spin-polarised): 6.0 min on 16 vCPUs (Intel Xeon)."]}}